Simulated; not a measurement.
{"formula": "HgCdS2", "space_group": "Pna2_1", "property": "point defect", "of": {"defect": "S vacancy", "site": ["S", "4a", 0.0821, 0.6237, 0.6261]}, "method": {"name": "r²SCAN+rVV10 supercell at one k-point, searched from several starting structures in PBEsol, corrected for its size, and set against HSE06's band edges", "program": "VASP 6.6.1, with our DFT code for the band edges and the permittivity, and pydefect 0.10.1 for the correction", "known_error": "Seven anion vacancies' levels were 0.6 eV from measured ones on average; formation energies were 0.5 eV off for Schottky and Frenkel pairs, nearly all in halides, and a like calculation of neutral oxygen vacancies was 0.8 eV off."}, "notes": ["The remaining notes are on the crystal's structure and ground state.", "Without spin–orbit coupling, a narrow gap in r²SCAN+rVV10 of a compound of Sb, Te, Hg or Tl can be too wide as well as too narrow."], "caution": "Some of these results are doubtful; see the notes after them.", "values": {"host_band_gap_eV": 1.32, "stable_charges": [2, 0], "further_charges_may_be_stable": true, "transition_levels": [{"charges": "+2/0", "above_valence_band_eV": 0.68, "below_conduction_band_eV": 0.64}], "formation_energy_with_fermi_level_at_valence_band_top_eV": {"+2": -0.12, "0": 1.25}, "formation_energy_with_fermi_level_in_mid_gap_eV": 1.21, "growth_for_these_energies": {"favours_the_defect": "most", "chemical_potentials_from_elements_at_0_K_eV": {"S": -0.48}, "in_equilibrium_with": ["the phases into which the crystal would decompose, in its place", "elemental Hg", "solid HgS from the Materials Project"]}, "opposite_growth": {"chemical_potentials_from_elements_at_0_K_eV": {"S": 0.0}, "in_equilibrium_with": ["the phases into which the crystal would decompose, in its place", "elemental S"], "adds_to_formation_energy_eV": 0.48}}, "structure": {"cell": {"a": 7.2, "b": 8.304, "c": 6.777}, "sites": [["Hg", "4a", 0.0834, 0.1245, 0], ["Cd", "4a", 0.0838, 0.6245, 0.0002], ["S", "4a", 0.0821, 0.6237, 0.6261], ["S", "4a", 0.0844, 0.1269, 0.6224]], "relaxed_in": "r²SCAN+rVV10", "starting_structure": "a calculated one from the Alexandria database"}, "ground_state": {"method": "r²SCAN+rVV10", "program": "our DFT code", "energy_above_hull_meV_per_atom": 25, "magnetic_order": "none"}, "notes_on_the_results": {"notes": ["Charges from +2 to 0 were calculated, in a supercell of 48 atoms whose images lie 9.9 Å apart. There, at one mean-value k-point, away from Γ, VASP relaxed eight defect structures with PBEsol, and then, with r²SCAN+rVV10, the best at each charge that the defect held. A relaxation stops, often at its first step in the second functional, once it is predicted to gain under 4 meV more in the first or 8 meV in the second, and that gain is counted. One that runs out of steps may have up to 50 meV left. The size correction (after Kumagai and Oba) uses a static permittivity of 12.5 to 13.8 by axis. Of two sites it is on the one that is lowest at a charge of +2, by 0.03 eV in PBEsol. Its other charges were started only there, and on another site its levels may differ.", "Aligned by the mean electrostatic potential, HSE06's valence-band top lies 0.35 eV below r²SCAN+rVV10's, and its conduction-band bottom 0.29 eV above r²SCAN+rVV10's, whose gap is 0.69 eV with the supercell's settings. These values leave out spin–orbit coupling, which narrows the ground state's gap by 0.03 eV. Unless it is said below, a deep level stays put while those edges move, so its depth changes by that edge's shift.", "The level (+2/0) takes more than one electron at once (negative U), and there the charge +1 lies 0.61 eV higher by a hydrogen-like estimate.", "At a charge of +2, its 2 nearest Cd (at first 2.53 Å away) move about 0.65 Å outwards, and its 2 nearest Hg (at first 2.55 Å away) move about 0.6 Å outwards. At a charge of 0, its 2 nearest Cd (at first 2.53 Å away) move by 0.1 to 0.5 Å outwards, and its 2 nearest Hg (at first 2.55 Å away) move about 0.9 Å inwards.", "These energies put the crystal 25 meV per atom above its competing phases of other formulas, which is within the functional's error, so it is taken as level with them, which narrows the chemical potentials' range or fixes them.", "No run was made at a negative charge, since the search stops where PBEsol shows no level of the defect's own for more electrons, so such a state isn't ruled out.", "With the Fermi level less than 0.06 eV above the valence-band top its energy is below zero, so it would form until it had pushed the Fermi level back."]}, "run_times": {"this_property": ["Our DFT code, r²SCAN single point, 2 runs (16 atoms): 27 s (36 k-points) and 38 s (96 k-points) on 4 vCPUs (AMD EPYC).", "Our DFT code, r²SCAN single point with band energies (16 atoms, 72 k-points, bands at 93 k-points): 34 s on 16 vCPUs (AMD EPYC).", "Our DFT code, r²SCAN single point with band energies (16 atoms, 72 k-points, bands at 4 k-points): 43 s on 4 vCPUs (AMD EPYC).", "Our DFT code, HSE06 single point (16 atoms, 54 k-points): 2.0 min on 32 vCPUs (AMD EPYC).", "Our DFT code, r²SCAN single point with band energies (16 atoms, 54 k-points, bands at 4 k-points): 18 s on 4 vCPUs (AMD EPYC).", "Our DFT code, r²SCAN DFPT Γ-point phonons, permittivity and Born charges with their ground state (16 atoms, 96 k-points, further k-points of its own for the field's response): 5.4 min on 16 vCPUs (AMD EPYC).", "pydefect, finite-size charge corrections, 9 runs: 2 to 4 s each on 4 vCPUs (AMD EPYC), summing to 26 s.", "Its runs, timed or not, include those on the perfect crystal, and any on an element, but not those behind its hull of competing phases."]}}